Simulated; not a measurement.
{"formula": "CaGe4O9", "space_group": "C2", "property": "Seebeck coefficient against doping and temperature", "of": {"carriers": "electrons"}, "method": {"name": "Boltzmann equation at a constant relaxation time, on HSE06's bands with spin–orbit coupling, as our own script fitted them to its levels and r²SCAN's", "program": "The DFT code and BoltzTraP2 26.3.1"}, "notes": ["BoltzTraP2 interpolated the bands from 188 k-points that symmetry leaves distinct, and misses further points near the edges by about 1 meV.", "Each mass is that of one parabolic band with as many electrons and the same conductivity or Seebeck coefficient.", "The values without an axis are for grains of all orientations side by side. In so low a symmetry the axes are the conductivity's principal ones, which are found anew at each doping and temperature.", "While one sign of carrier conducts, the coefficient depends on how the relaxation time changes with energy, and not on its length. The second set of values has scattering in proportion to the density of states, which in doped crystals missed measurements by more, nearly always falling short, and sometimes had the wrong sign.", "The highest power factor is sought among the dopings of 10¹⁷ to 10²¹ per cm³ that give the coefficient the carriers' own sign, and leave the Fermi level within 0.5 eV of the gap.", "Doping only moves the Fermi level in the static crystal's bands, which is crude at 10²¹ per cm³. Phonon drag and polarons are left out, and whether the crystal can be so doped or so heated isn't calculated.", "The remaining notes are on the crystal's structure and ground state.", "The gap in r²SCAN is typically 20 to 30% too narrow, by our tests."], "caution": "Some of these results are doubtful; see the notes after them.", "structure": {"cell": {"a": 7.208, "b": 11.119, "c": 4.715, "beta": 116.13}, "sites": [["Ca", "2a", 0, 0, 0], ["Ge", "2a", 0, 0.6865, 0], ["Ge", "2b", 0, 0.5105, 0.5], ["Ge", "4c", 0.2249, 0.286, 0.3173], ["O", "2a", 0, 0.2295, 0], ["O", "4c", 0.1051, 0.8168, 0.8467], ["O", "4c", 0.1441, 0.5718, 0.8755], ["O", "4c", 0.2017, 0.4211, 0.4918], ["O", "4c", 0.2218, 0.6731, 0.4023]], "relaxed_in": "r²SCAN", "starting_structure": "a calculated one from the Open Quantum Materials Database"}, "values": {"net_doping_per_cm3": [1e+18, 1e+19, 1e+20, 1e+21], "seebeck_coefficient_microvolt_per_K": {"300 K": [-364, -177, -51, null], "600 K": [-454, -260, -97, null], "900 K": [-507, -311, -135, null]}, "seebeck_coefficient_with_scattering_by_density_of_states_microvolt_per_K": {"300 K": [-315, -137, -31, null], "600 K": [-405, -214, -64, null], "900 K": [-457, -262, -94, null]}, "seebeck_coefficient_by_axis_microvolt_per_K": {"best conducting": {"300 K": [-364, -177, -51, null], "600 K": [-454, -260, -97, null], "900 K": [-507, -311, -135, null]}, "second": {"300 K": [-364, -177, -51, null], "600 K": [-454, -260, -97, null], "900 K": [-507, -311, -135, null]}, "third": {"300 K": [-364, -177, -51, null], "600 K": [-454, -260, -97, null], "900 K": [-507, -312, -135, null]}}, "conductivity_over_relaxation_time_1e18_per_ohm_m_s": {"300 K": [0.076, 0.76, 7.1, null], "600 K": [0.074, 0.74, 7.0, null], "900 K": [0.072, 0.72, 6.9, null]}, "conductivity_over_relaxation_time_by_axis_1e18_per_ohm_m_s": {"best conducting": {"300 K": [0.084, 0.83, 7.8, null], "600 K": [0.081, 0.81, 7.7, null], "900 K": [0.079, 0.78, 7.5, null]}, "second": {"300 K": [0.074, 0.73, 6.9, null], "600 K": [0.071, 0.71, 6.8, null], "900 K": [0.069, 0.69, 6.6, null]}, "third": {"300 K": [0.072, 0.71, 6.7, null], "600 K": [0.07, 0.69, 6.6, null], "900 K": [0.068, 0.67, 6.5, null]}}, "fermi_level_above_the_conduction_band_bottom_eV": {"300 K": [-0.04, 0.03, 0.21, null], "600 K": [-0.14, -0.01, 0.19, null], "900 K": [-0.26, -0.08, 0.17, null]}, "conductivity_mass_in_electron_masses": {"300 K": [0.37, 0.37, 0.4, null], "600 K": [0.38, 0.38, 0.4, null], "900 K": [0.39, 0.39, 0.41, null]}, "seebeck_mass_in_electron_masses": {"300 K": [0.36, 0.36, 0.37, null], "600 K": [0.37, 0.37, 0.38, null], "900 K": [0.37, 0.37, 0.38, null]}, "highest_power_factor_over_relaxation_time_1e10_W_per_m_K2_s": {"300 K": 2.5, "600 K": 6.9, "900 K": 13}, "doping_at_that_power_factor_per_cm3": {"300 K": 2e+19, "600 K": 6e+19, "900 K": 1e+20}, "seebeck_coefficient_at_that_power_factor_microvolt_per_K": {"300 K": -129, "600 K": -131, "900 K": -135}, "gap_of_these_bands_eV": 5.17}, "ground_state": {"method": "r²SCAN", "program": "dft", "energy_above_hull_meV_per_atom": 27, "magnetic_order": "none"}, "notes_on_the_results": {"notes": ["The bands are r²SCAN's, corrected by a fit to HSE06's own levels at 41 k-points. Near the edges the fit misses a point that is left out of it by about 4 meV, on average.", "The bands have a gap of 5.17 eV, against a gap of 4.00 eV in r²SCAN with spin–orbit coupling.", "Within 0.3 eV of their bottom, the conduction bands have minima at Γ (one valley).", "A null Seebeck coefficient at one doping is where the Fermi level would lie over 0.5 eV beyond the gap, which wasn't calculated."], "on_the_method": {"known_error": "In our only tests with gaps over 1 eV in r²SCAN, on three oxides and TiCoSb, whose gaps reach 2.2 eV, it fell short of all 14 measured coefficients, typically by a third."}}, "run_times": {"this_property": ["r²SCAN+SOC single point with band energies, 5 runs (14 atoms, 60 k-points): from 17 s (bands at 11 k-points) to 52 s (bands at 110 k-points) on 16 vCPUs (AMD EPYC), summing to 2.6 min.", "Gaussian-process model of a hybrid's correction to the bands, 3 runs: 1 to 2 s each on 4 vCPUs (Intel Xeon), summing to 5 s.", "HSE06+SOC single point with band energies, 2 runs (14 atoms, 24 k-points, light settings): 2.6 min (bands at 12 k-points) and 3.7 min (bands at 18 k-points) on 16 vCPUs (AMD EPYC).", "BoltzTraP2, band interpolation and Boltzmann transport (14 atoms, 20 bands, 188 irreducible k-points): 12 s on 4 vCPUs (Intel Xeon).", "BoltzTraP2, band interpolation and search for valleys (14 atoms, 20 bands, 188 irreducible k-points): 5 s on 4 vCPUs (Intel Xeon).", "Together these used 2.4 vCPU-hours."]}}